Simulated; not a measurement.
{"material": "amorphous Al₅₄Hf₄₆ oxynitride with 17% N", "nominal_atomic_percent": {"Al": 20.81, "Hf": 17.73, "N": 10.45, "O": 51.01}, "how_its_cells_were_made": "The learned potential PET-MAD-S 1.6 cooled 6 melts of about 97 atoms (starting temperature 3900 to 4400 K) at 86 to 97 K/ps, with its pressure corrected to DFT's, to 45% of their starting temperature, and then to 300 K in a few ps. VASP, in r²SCAN+rVV10 without spin, then relaxed each glass's atoms and volume at 0 K. Springs kept the hot anions from pairing. So fast a quench leaves more disorder than a real glass has, and the composition may really crystallise or unmix.", "cell": "Number 5 of 6. One cell's values scatter about the glass's.", "atoms_in_the_cell": {"Al": 20, "Hf": 17, "N": 10, "O": 49}, "structure": {"method": "A learned potential's quench, last relaxed in r²SCAN+rVV10 by our DFT code.", "cubic_cell_side_angstrom": 10.316, "positions_angstrom": {"Al": [[6.12, 1.85, 3.99], [7.99, 8.09, 9.39], [2.26, 8.86, 2.67], [5.85, 3.93, 9.23], [6.89, 4.42, 5.12], [0.15, 8.12, 0.76], [0.46, 8.54, 5.47], [5.87, 7.06, 4.09], [0.77, 0.93, 4.43], [4.32, 6.34, 0.02], [3.8, 4.57, 7.39], [5.03, 1.86, 6.56], [2.91, 8.86, 9.92], [4.02, 1.73, 9.75], [0.09, 8.63, 8.04], [9.45, 0.35, 9.97], [9.09, 7.42, 3.87], [3.59, 1.3, 2.27], [7.27, 1.84, 8.52], [1.34, 3.65, 8.77]], "Hf": [[10.11, 5.23, 6.37], [2.42, 7.03, 7.68], [7.47, 6.78, 1.61], [5.57, 9.43, 1.47], [8.79, 10.19, 3.0], [8.99, 3.56, 3.17], [9.14, 4.61, 10.12], [4.22, 9.07, 5.7], [4.88, 4.32, 2.45], [6.97, 2.29, 1.03], [1.6, 5.35, 1.59], [2.64, 3.08, 4.62], [2.48, 6.38, 4.58], [1.93, 0.69, 7.77], [7.5, 9.62, 6.22], [0.79, 2.1, 1.35], [5.97, 6.88, 7.36]], "N": [[9.51, 1.57, 3.75], [0.3, 7.06, 7.16], [9.61, 8.88, 9.61], [4.97, 5.45, 8.71], [7.58, 3.46, 9.47], [6.94, 3.27, 2.9], [5.4, 2.23, 8.39], [8.89, 9.01, 4.78], [4.39, 2.42, 3.47], [7.37, 8.29, 7.76]], "O": [[5.8, 0.34, 5.36], [3.36, 0.16, 9.3], [7.12, 8.57, 0.51], [3.7, 5.99, 6.29], [6.33, 2.77, 5.54], [4.45, 8.22, 0.42], [6.05, 8.03, 5.58], [1.45, 4.66, 5.46], [6.93, 0.61, 2.69], [1.47, 1.78, 5.79], [1.71, 8.99, 0.98], [3.05, 4.78, 3.44], [9.97, 0.31, 1.36], [8.06, 6.37, 9.89], [5.33, 3.42, 0.57], [2.8, 7.05, 9.62], [1.96, 7.09, 2.7], [5.57, 5.27, 4.16], [8.77, 4.36, 5.03], [9.32, 8.09, 2.19], [2.79, 2.01, 0.85], [1.09, 9.53, 3.94], [0.38, 6.41, 0.44], [0.24, 6.82, 4.61], [4.28, 8.21, 7.47], [8.76, 5.18, 1.77], [6.95, 5.44, 6.54], [5.7, 5.97, 1.31], [0.45, 1.33, 9.33], [7.67, 6.47, 3.73], [3.88, 3.26, 6.2], [10.06, 4.19, 8.11], [2.22, 5.0, 8.07], [3.73, 9.87, 2.63], [6.31, 8.22, 2.83], [2.65, 2.5, 8.52], [2.27, 8.2, 5.76], [0.73, 3.82, 2.67], [1.91, 1.57, 3.16], [0.89, 3.88, 0.14], [9.09, 2.77, 1.14], [7.92, 0.92, 7.22], [7.75, 0.85, 9.97], [1.8, 8.96, 8.44], [3.43, 5.1, 0.98], [4.09, 7.61, 4.13], [3.63, 0.54, 6.56], [5.13, 1.02, 0.88], [0.28, 9.87, 6.75]]}}, "density": {"method": "The volume that VASP's r²SCAN+rVV10 gave after the learned potential's quench.", "known_error": "It was 4% from the measured density (root mean square) in 45 oxide glasses and dense films.", "g_per_cm3": 6.8}, "thermal_conductivity": {"method": "Calculated by the harmonic theory of Allen and Feldman, in r²SCAN+rVV10 without spin, by our plane-wave PAW DFT code. That relaxed the cell's atoms again at its volume, to 0.003 eV/Å, and found its force constants by perturbation theory, at 500 eV and Γ. They were interpolated to 4×4×4 wavevectors, with the long-ranged forces of the Born charges. A mode's diffusivity sums its couplings to the others by the heat flux, and we gave that sum's delta function a Gaussian's standard deviation of 1.4 meV, which is four spacings of the lower half of the modes. The modes have Bose–Einstein statistics, and the structure is frozen at every temperature. Anharmonicity, the long free paths of sound waves, any electrons' heat and a film's interfaces are left out.", "known_error": "It usually reads low, and it failed its check on films. For about 55 bulk oxide glasses at room temperature, it gave a median 0.8 of the measured value, and 0.65 to 1.1 for eight in ten. About a quarter of those were measured as diffusivities, which we multiplied by our own heat capacities. For 19 oxide and nitride films the median was 0.8 too, but that range was 0.5 to 1.6, and it predicted the changes between one laboratory's films no better than assuming none. In–Zn and In–Ga–Zn oxides read 0.45 to 0.75, and no oxide of Hf or Zr could be checked. Other temperatures are nearly unchecked, and the cold values can be much lower still, as Si₃N₄'s was at 100 K.", "at_300_k_w_per_m_k": 0.925, "along_x_y_and_z_at_300_k_w_per_m_k": [0.864, 1.0, 0.908], "by_temperature_w_per_m_k": {"100 K": 0.378, "150 K": 0.57, "200 K": 0.724, "250 K": 0.84, "300 K": 0.925, "400 K": 1.04, "500 K": 1.1, "600 K": 1.14}}, "dielectric_response": {"method": "Perturbation theory in r²SCAN+rVV10 by our DFT code, on a shifted 2×2×2 mesh, with the ions' part from the harmonic modes at Γ. One soft mode can dominate that part in a cell.", "known_error": "These weren't themselves checked against measurements. In 356 oxide cells both constants were a median 2% above those of a method in VASP, whose static constant erred by about 25% against measured oxides. That one was 1.6 to 1.8 times too high for five of nine films with much La or Zr, and only 0.4 to 0.6 of the four highest measured constants, those of Nb₂O₅, SrTa₂O₆, LaLuO₃ and a bismuth borate.", "electronic_dielectric_constant": 4.03, "static_dielectric_constant": 15.0, "mean_born_charges_e": {"Al": 2.91, "Hf": 4.63, "N": -2.66, "O": -2.25}}, "run_times": ["r²SCAN+rVV10 relaxation, perturbation theory with a field and Allen–Feldman sums in our DFT code (96 atoms): 529 s on 16 vCPUs (AMD EPYC)."]}